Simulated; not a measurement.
{"formula": "NaFeTiO4", "space_group": "Pmc2_1", "property": "electric field gradients and quadrupole couplings", "method": {"name": "r²SCAN+U (U = 2.5 eV on Fe and 1.4 eV on Ti)", "program": "dft", "known_error": "In our tests on 74 crystals, none a known magnet or with a U, 83 quadrupole couplings lay typically 10% from the measured ones, but small ones can be far off, and in four salts with nearly degenerate d orbitals Fe's Mössbauer splittings were mostly 1.6 to 3 times too large."}, "notes": ["The gradients are for atoms at rest. Vzz is the tensor's principal value of largest size. A coupling is the size of eQVzz/h, for the isotope's tabulated quadrupole moment Q (Stone, IAEA, INDC(NDS)-0833, 2021). A site's number counts its element's sites in the structure's order.", "The gradients are those of the magnetic state, whose order, uneven filling of the orbitals or slight distortion can give a site a gradient or an asymmetry that the structure's symmetry forbids. Where it makes a site's atoms differ, the largest is given. An NQR line leaves out the hyperfine field of that order, which would split it.", "The remaining notes are on the crystal's structure and ground state.", "In our tests on oxides, the gap in r²SCAN with a U missed measured ones by 0.5 eV on average, and was about as often too wide as too narrow.", "r²SCAN+U can choose the wrong magnetic order, or give one to a crystal that really has none."], "caution": "Some of these results are doubtful; see the notes after them.", "structure": {"cell": {"a": 2.97, "b": 10.726, "c": 9.185}, "sites": [["Na", "2a", 0, 0.0994, 0], ["Na", "2b", 0.5, 0.4049, 0.485], ["Fe", "2a", 0, 0.1373, 0.677], ["Fe", "2a", 0, 0.3544, 0.1622], ["Ti", "2b", 0.5, 0.1461, 0.3278], ["Ti", "2b", 0.5, 0.3624, 0.805], ["O", "2a", 0, 0.0359, 0.2713], ["O", "2a", 0, 0.2643, 0.3646], ["O", "2a", 0, 0.3274, 0.6679], ["O", "2a", 0, 0.4, 0.9435], ["O", "2b", 0.5, 0.0965, 0.5347], ["O", "2b", 0.5, 0.1826, 0.8195], ["O", "2b", 0.5, 0.2285, 0.1355], ["O", "2b", 0.5, 0.4689, 0.2221]], "relaxed_in": "r²SCAN+U (U = 2.5 eV on Fe and 1.4 eV on Ti)", "starting_structure": "a calculated one from the Alexandria database"}, "values": {"sites": {"Na1": {"Vzz_1e21_V_per_m2": -0.4, "asymmetry": 0.46, "Vzz_axis": "at 46° to its shortest bond (to O)", "isotope": "23Na", "quadrupole_coupling_size_MHz": 0.995, "highest_NQR_line_MHz": 0.515}, "Na2": {"Vzz_1e21_V_per_m2": -0.51, "asymmetry": 0.18, "Vzz_axis": "at 51° to its shortest bond (to O)", "isotope": "23Na", "quadrupole_coupling_size_MHz": 1.27, "highest_NQR_line_MHz": 0.639}, "Fe1": {"Vzz_1e21_V_per_m2": 2.52, "asymmetry": 0.15}, "Fe2": {"Vzz_1e21_V_per_m2": 3.61, "asymmetry": 0.51}, "Ti1": {"Vzz_1e21_V_per_m2": 1.87, "asymmetry": 0.31, "isotope": "49Ti", "quadrupole_coupling_size_MHz": 11.2, "highest_NQR_line_MHz": 2.37}, "Ti2": {"Vzz_1e21_V_per_m2": 2.47, "asymmetry": 0.79, "isotope": "49Ti", "quadrupole_coupling_size_MHz": 14.7, "highest_NQR_line_MHz": 2.94}, "O1": {"Vzz_1e21_V_per_m2": 2.68, "asymmetry": 0.77, "isotope": "17O", "quadrupole_coupling_size_MHz": 1.66, "highest_NQR_line_MHz": 0.456}, "O2": {"Vzz_1e21_V_per_m2": -1.69, "asymmetry": 0.35, "isotope": "17O", "quadrupole_coupling_size_MHz": 1.05, "highest_NQR_line_MHz": 0.308}, "O3": {"Vzz_1e21_V_per_m2": -2.01, "asymmetry": 0.29, "isotope": "17O", "quadrupole_coupling_size_MHz": 1.24, "highest_NQR_line_MHz": 0.367}, "O4": {"Vzz_1e21_V_per_m2": 2.13, "asymmetry": 0.95, "isotope": "17O", "quadrupole_coupling_size_MHz": 1.32, "highest_NQR_line_MHz": 0.351}, "O5": {"Vzz_1e21_V_per_m2": -2.24, "asymmetry": 0.18, "isotope": "17O", "quadrupole_coupling_size_MHz": 1.39, "highest_NQR_line_MHz": 0.414}, "O6": {"Vzz_1e21_V_per_m2": -1.47, "asymmetry": 0.1, "isotope": "17O", "quadrupole_coupling_size_MHz": 0.907, "highest_NQR_line_MHz": 0.272}, "O7": {"Vzz_1e21_V_per_m2": -1.81, "asymmetry": 0.18, "isotope": "17O", "quadrupole_coupling_size_MHz": 1.12, "highest_NQR_line_MHz": 0.334}, "O8": {"Vzz_1e21_V_per_m2": -2.81, "asymmetry": 0.55, "isotope": "17O", "quadrupole_coupling_size_MHz": 1.74, "highest_NQR_line_MHz": 0.496}}}, "ground_state": {"method": "r²SCAN+U", "program": "dft", "energy_above_hull_meV_per_atom": 8, "magnetic_order": "ferrimagnetic"}, "notes_on_the_results": {"notes": ["Where the asymmetry is near 1, Vzz's sign and axis say little.", "The remaining notes are on the crystal's structure and ground state.", "Its opposed Fe moments are equal, as in an antiferromagnet, and it counts as ferrimagnetic only because no symmetry relates their sites."]}, "run_times": {"this_property": ["r²SCAN+U single point with electric field gradients (28 atoms, 128 k-points, spin-polarised): 73 s on 16 vCPUs (Intel Xeon)."]}}